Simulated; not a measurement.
{"formula": "MnPd6Ga5", "space_group": "Cmmm", "property": "relaxed structure and formation energy", "method": {"name": "r²SCAN", "program": "dft", "known_error": "On magnetic metals in our tests, it missed measured formation enthalpies by 0.08 eV per atom and volumes by 2% on average. Its competing phases and elements may have used any of our builds. Put on one zero, their energies agreed within 0.13 meV per atom in nine of ten, but about one magnetic run in fifty ended in another state."}, "notes": ["A learned potential took the relaxation's first steps, and DFT finished it. No distortion of lower symmetry was looked for, except any that an order of spins or orbitals brings, so the crystal may be unstable against one.", "The hull is built from a list of measured and predicted phases of these elements, in the same method. Most of those were relaxed by a learned potential and then loosely by DFT, which in a few left the potential's cell as it was.", "In our tests the cohesive energies of 22 transition metals missed by 0.4 eV per atom on average, and a compound carries its elements' errors in proportion.", "The states at the Fermi level are averaged over about 0.1 eV.", "A label such as Pd1 counts that element's sites, in the structure's order.", "Our list of phases has no other structure of this formula, so none was compared.", "r²SCAN can give a metal moments that are too large, or that the real one lacks, and can choose the wrong order."], "values": {"formation_energy_eV_per_atom": -0.573, "energy_above_hull_meV_per_atom": 65, "cohesive_energy_eV_per_atom": 4.07, "band_gap_eV": 0.0, "states_at_fermi_level_per_eV_per_atom": 0.34, "unenhanced_sommerfeld_coefficient_mJ_per_K2_per_mol_of_atoms": 0.81, "density_g_per_cm3": 9.9, "volume_Å3_per_atom": 14.56, "magnetic_order": "ferromagnetic", "kind_of_order_is_decided_in_this_method": true, "net_moment_μB_per_formula_unit": 4.38, "dimensions_of_bonding": 3, "is_polar": false, "nearest_neighbours_Å": {"Pd–Ga": 2.61, "Mn–Pd": 2.71}, "neighbours": {"Mn": "8 Pd (4 at 2.71 and 4 at 2.72 Å) and 6 Ga (4 at 3.01 and 2 at 3.08 Å)", "Pd1": "6 Ga (2 at 2.61, 2 at 2.62 and 2 at 2.63 Å), 2 Mn at 2.71 Å and 5 Pd (1 at 2.94 and 4 at 3.12 Å)", "Pd2": "7 Ga at 2.62 to 2.72 Å, 1 Mn at 2.72 Å and 6 Pd at 2.98 to 3.12 Å", "Ga1": "8 Pd (4 at 2.62 and 4 at 2.72 Å), 4 Ga at 3.06 Å and 2 Mn at 3.08 Å", "Ga2": "8 Pd (2 at 2.63, 4 at 2.67 and 2 at 2.69 Å), 2 Mn at 3.01 Å and 2 Ga at 3.08 Å", "Ga3": "8 Pd (2 at 2.61, 2 at 2.62 and 4 at 2.66 Å) and 6 Ga (2 at 3.06, 2 at 3.08 and 2 at 3.10 Å)"}, "lowest_mixture_of_other_formulas": [{"formula": "PdGa", "space_group": "P2_13", "share_of_atoms": 0.833, "formation_energy_eV_per_atom": -0.656, "structure_is_from": "the Materials Project"}, {"formula": "MnPd", "space_group": "P4/mmm", "share_of_atoms": 0.167, "formation_energy_eV_per_atom": -0.544, "structure_is_from": "the Materials Project"}], "energy_above_that_mixture_meV_per_atom": 65}, "structure": {"cell": {"a": 4.345, "b": 13.055, "c": 6.161}, "sites": [["Mn", "2a", 0, 0, 0], ["Pd", "4l", 0, 0.5, 0.2617], ["Pd", "8n", 0, 0.172, 0.2506], ["Ga", "2d", 0, 0, 0.5], ["Ga", "4i", 0, 0.3404, 0], ["Ga", "4j", 0, 0.3346, 0.5]], "relaxed_in": "r²SCAN", "before_relaxation": {"source": "a calculated one from the Alexandria database", "space_group": "Cmmm", "cell": {"a": 4.327, "b": 13.017, "c": 6.373}, "sites": [["Mn", "2a", 0, 0, 0], ["Pd", "4l", 0, 0.5, 0.2631], ["Pd", "8n", 0, 0.1701, 0.2489], ["Ga", "2d", 0, 0, 0.5], ["Ga", "4i", 0, 0.3414, 0], ["Ga", "4j", 0, 0.3331, 0.5]]}}, "notes_on_the_results": {"notes": ["The formation energy is relative to antiferromagnetic δ-Mn (lower in r²SCAN than its usual form), fcc Pd (ferromagnetic in r²SCAN, unlike the real metal; the moments lower that metal by about 10 meV per Pd atom) and α-Ga."]}, "run_times": {"relaxation_and_ground_state": ["The learned potential PET-OMat, first guess at the structure, which DFT may not use (12 atoms): 12 s on 4 vCPUs (AMD EPYC).", "r²SCAN single point, 2 runs (12 atoms, spin-polarised): 9 s (48 k-points) and 38 s (192 k-points, light settings) on 4 vCPUs.", "r²SCAN single point, 9 runs (spin-polarised): from 11 s (24 atoms, 96 k-points, light settings) to 51 s (24 atoms, 288 k-points) on 16 vCPUs, summing to 3.7 min.", "r²SCAN relaxation, 4 runs (spin-polarised): from 12 s (12 atoms, 192 k-points, 6 steps) to 3.2 min (24 atoms, 288 k-points, 6 steps) on 16 vCPUs, summing to 4.8 min.", "r²SCAN single point with band energies (12 atoms, 576 k-points, bands at 238 k-points, spin-polarised): 54 s on 16 vCPUs (Intel Xeon).", "Together these used 2.6 vCPU-hours."]}}